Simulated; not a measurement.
{"formula": "NiIr3Ge4", "space_group": "Pm", "property": "Mössbauer parameters", "of": {"nucleus": "193Ir"}, "method": {"name": "r²SCAN", "program": "dft", "known_error": "These runs use's own PAW data, which differ from the ground state's."}, "notes": ["Spin–orbit coupling is left out, which can move the gradients at and beside Ir. In our tests it moved some heavy elements' by next to nothing, and Bi's in Bi₂Se₃ by over half.", "Where the asymmetry is near 1, the signs and Vzz's axis say little."], "values": {"sites": {"Ir1": {"isomer_shift_mm_per_s": -0.45, "quadrupole_splitting_mm_per_s": 2.84, "Vzz_1e21_V_per_m2": 17.5, "asymmetry": 0.55, "Vzz_axis": "along b"}, "Ir2": {"isomer_shift_mm_per_s": -0.68, "quadrupole_splitting_mm_per_s": 3.5, "Vzz_1e21_V_per_m2": 22.3, "asymmetry": 0.32, "Vzz_axis": "along b"}, "Ir3": {"isomer_shift_mm_per_s": -0.53, "quadrupole_splitting_mm_per_s": 3.68, "Vzz_1e21_V_per_m2": 21.5, "asymmetry": 0.83, "Vzz_axis": "along b"}}, "mean_isomer_shift_mm_per_s": -0.55}, "structure": {"cell": {"a": 5.487, "b": 3.543, "c": 6.219, "beta": 90.16}, "sites": [["Ni", "1a", 0, 0, 0], ["Ir", "1a", 0.5, 0, 0.0883], ["Ir", "1b", 0.4977, 0.5, 0.4932], ["Ir", "1b", 0.9956, 0.5, 0.5896], ["Ge", "1a", 0.1906, 0, 0.3701], ["Ge", "1a", 0.69, 0, 0.7197], ["Ge", "1b", 0.3074, 0.5, 0.8713], ["Ge", "1b", 0.8101, 0.5, 0.2075]], "relaxed_in": "r²SCAN", "starting_structure": "a calculated one from the Open Quantum Materials Database"}, "ground_state": {"method": "r²SCAN", "program": "dft", "energy_above_hull_meV_per_atom": 0, "magnetic_order": "none"}, "notes_on_the_results": {"notes": ["The parameters are for atoms at rest. Velocities are for the γ ray of 73 keV. The splitting has the sign of eQVzz, for the ground level's tabulated quadrupole moment Q of +751 mb (Stone, IAEA, INDC(NDS)-0833, 2021). A site's number counts its element's sites in the structure's order.", "By Löwdin's projections in the DFT code, Ir1's d orbitals hold 8.11 electrons, and dxy + dx²−y² − (dxz + dyz)/2 − dz² is −0.08, with z along the axis of Vzz; Ir2's d orbitals hold 8.09 electrons, and dxy + dx²−y² − (dxz + dyz)/2 − dz² is −0.07, with z along the axis of Vzz; Ir3's d orbitals hold 8.09 electrons, and dxy + dx²−y² − (dxz + dyz)/2 − dz² is −0.09, with z along the axis of Vzz. These counts move charge from anions to cations, so they compare only between sites with like neighbours, and to about 0.03 electron. A positive imbalance makes Vzz more positive, but uneven p orbitals, which aren't counted, often outweigh it.", "The isomer shift is against Ir metal, from the density at the nucleus by a straight line that is fitted to the measured shifts of 7 sites. So few sites make the known error itself unsure, and five of them are complex ions, which we calculated in salts of our own choice."]}, "run_times": {"this_property": ["r²SCAN single point with electric field gradients (8 atoms, 3,300 k-points): 58 s on 16 vCPUs (Intel Xeon).", "r²SCAN single point with electric field gradients on a coarser k-mesh as a check (8 atoms, 1,440 k-points): 94 s on 4 vCPUs (Intel Xeon).", "r²SCAN single point (8 atoms, 672 k-points): 29 s on 16 vCPUs (AMD EPYC).", "Together these used 29 vCPU-minutes."]}}